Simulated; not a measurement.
{"material": "perovskite CaTiO₃, as a (001) film clamped to the lattice of SrRuO₃", "wanted": "its permittivity, soft modes and gap, as a capacitor's dielectric", "series": ["perovskite ATiO₃, as a (001) film clamped to the lattice of SrRuO₃: A changes", "perovskite CaTiO₃, as a (hkl) film clamped to the lattice of SrRuO₃: the film's plane changes", "perovskite CaTiO₃, as a (001) film clamped to the lattice of an electrode: the electrode changes"], "method": "Plane-wave PAW DFT in VASP 6.6.1 (a patched build, r10), at 0 K and without spin, in a neutral periodic cell, Ca₄Ti₄O₁₂. It has a cutoff of 600 eV, mostly the GW potentials, a correction for Pulay stress, and 16 k-points, moved a quarter of a step off Γ. The learned potential PET-MAD searched for distortions from 34 shaken starts, in 2 orientations, and PBEsol relaxed its lowest 3 minima and went on from the lowest. Each functional relaxed the atoms and the lattice itself, and went on downhill wherever a vibration at Γ was unstable, alone or with a strain, whose stiffness was taken from the learned potential. So only distortions with this cell's period were tried. The film is a bulk cell with no surfaces, which can stretch and shear out of its plane. Its strain is counted from the stress-free cell's lattice in the same functional, made cubic at its own volume, and is positive in tension. The electrode gives only its lattice, which is relaxed in that functional without spin. The misfit is between the two crystals' lattices, each averaged to its ideal phase's symmetry. Force constants are by central differences: along all 57 directions in PBEsol, and along the soft and polar ones (11 in r²SCAN+rVV10 and 12 in the LDA) in the others, with PBEsol's between the rest. Optical permittivities and Born charges are by perturbation theory, which VASP doesn't have for meta-GGAs. So each permittivity that is labelled r²SCAN+rVV10 has that functional's structure and forces, but PBEsol's optical part and Born charges on that structure. For fields of 1 MV/cm, the atoms are relaxed at fixed strain under the field's forces on their zero-field Born charges, with the symmetry that the field leaves. Gaps are on a finer mesh through Γ. A hybrid's is for the r²SCAN+rVV10 structure, as PBEsol's gap there plus the hybrid's change from it on a coarse mesh. The dielectric-dependent hybrid is PBE0 with its share of exact exchange set to 1 over PBEsol's mean optical permittivity there.", "definitions": "Permittivities are relative and at fixed strain, for one domain with classical ions at 0 K, and have no part from moving walls, hopping defects or carriers. a, b and c are the conventional axes of the ideal perovskite structure, as this cell deforms them. Where it shears them, values along a, b and c are along the three perpendicular directions that lie nearest to them. A mean is a third of the trace. A numerical range is for every force constant being 0.1 eV/Å² stiffer or softer, and a permittivity is given as over a value where a direction that carries a dipole is too flat to resolve. The permittivity between two fields is the change in electric displacement over the change in field, each applied to the relaxed cell. An axis's soft mode is the lowest transverse vibration that gives at least a tenth of the ions' permittivity along it, or else the one that gives most. Where several give about a tenth, a slight change in the forces can change which that is. Even with no strain, a film's plane can split equal vibrations, and so their share. A negative frequency is an imaginary one. A polar distortion is one that allows a polarisation which the ions on their ideal sites wouldn't, and may be only a dopant's off-centring. Shifts are from the nearest ideal sites, less the anions' mean shift. Their polarisation has no part from the electrons, and includes that of the atoms that move around a dopant or vacancy, which isn't ferroelectricity. Space groups hold within 0.012 Å, and coordinations are Hoppe's effective ones. A cell's framework is the bonds of the cations on Ti's sites, up to 1.3 times each one's mean length. The cell counts as its phase while it keeps most of the ideal framework's bonds, gains few others, and keeps roughly its shape, so it may be tilted, distorted, or rebuilt around a dopant.", "known_errors": ["Against measurements, where the first method is judged by marks that were set beforehand. In these checks alone, a cell with any polar distortion counts as having a 1/ε of 0, since none of the measured crystals is ferroelectric.", "1/ε of titanates and KTaO₃ at room temperature, in r²SCAN+rVV10, PBEsol and the LDA: 5 values are off by a mean 46%, 61% and 32%, or with signs −43%, −61% and −12% (mark 20%). That misses. Scored again afterwards, with each polar cell's own permittivity: 5 values are off by a mean 36%, 42% and 32%, or with signs −33%, −41% and −12%.", "1/ε of rutile, titanates and BaZrO₃ under 50 K, in r²SCAN+rVV10, PBEsol and the LDA: 6 values are off by a mean 32%, 49% and 31%, or with signs −27%, −49% and −2.7% (mark 20%). That misses.", "1/ε between undoped oxides or their axes, in r²SCAN+rVV10, PBEsol and the LDA: 20 changes are off by 23%, 24% and 26% of their mean size (mark 50%); the sign is right in 20, 20 and 20 of 20 (mark 80%). That passes. Scored again afterwards, with each polar cell's own permittivity: 20 changes are off by 24%, 26% and 26% of their mean size; the sign is right in 20, 19 and 20 of 20.", "Whether a crystal, alloy or strained film is ferroelectric when cold, in r²SCAN+rVV10, PBEsol and the LDA: it's right in 17, 15 and 17 of 19 (mark 80%). That passes.", "Anatase's soft mode under strain, with no measurement on strained rutile, in r²SCAN+rVV10, PBEsol and the LDA: 3 changes are off by 113%, 121% and 62% of their mean size (mark 50%); the sign is right in 3, 3 and 3 of 3 (mark 100%). That misses.", "SrTiO₃'s permittivity between ±1 MV/cm at room temperature, from a fit that is probably extrapolated, and which of two directions in rutile a field lowers more, in r²SCAN+rVV10, PBEsol and the LDA: 1 value is off by 39%, 54% and 17%, or with signs 39%, 54% and 17% (mark 30%); the sign is right in 1, 1 and 1 of 1 (mark 100%). That misses.", "Undoped oxides' soft modes at room temperature, in r²SCAN+rVV10, PBEsol and the LDA: 11 values are off by a mean 17%, 27% and 15%, or with signs −14%, −27% and −9% (mark 15%). That misses.", "Lattice constants from rutile to RuO₂, IrO₂ and SnO₂, in r²SCAN+rVV10, PBEsol and the LDA: 6 changes are off by 10%, 17% and 16% of their mean size (mark 20%); the sign is right in 6, 6 and 6 of 6 (mark 100%). That passes.", "Undoped oxides' lattice constants at room temperature, in r²SCAN+rVV10, PBEsol and the LDA: 12 values are off by a mean 0.2%, 0.3% and 1.2%, or with signs −0.2%, −0.3% and −1.2% (mark 0.5%). That passes.", "Undoped oxides' optical permittivity, which for the first method is PBEsol's on its structure, in r²SCAN+rVV10, PBEsol and the LDA: 7 values are off by a mean 15%, 16% and 15%, or with signs 15%, 16% and 15% (mark 10%). That misses.", "Undoped oxides' gaps, mostly optical ones, in HSE06, the dielectric-dependent hybrid, r²SCAN+rVV10, PBEsol and the LDA: 18 values are off by a mean 8%, 6%, 29%, 42% and 40%, or with signs −2.6%, 3.0%, −29%, −42% and −40% (mark 10%); 11 changes are off by 38%, 20%, 38%, 48% and 43% of their mean size (mark 50%); the sign is right in 10, 11, 10, 9 and 10 of 11 (mark 80%). That passes.", "Undoped CaTiO₃'s permittivity in r²SCAN+rVV10 is about 290 to 590 along its axes, against a measured 170 at room temperature (quoted by Železný and others).", "A ferroelectric cell's permittivity is that of one frozen domain. So a dopant or strain that makes it more polar can lower it here, and yet raise it at room temperature, by bringing the Curie point nearer. No such permittivity has a check against measurements.", "A finer k-mesh moved a soft mode's force constant by up to 0.1 eV/Å² in rutile, anatase and SrTiO₃, which is about 3% of a permittivity of 100, and 30% of one of 1,000. Equivalent axes can differ by as much. Four cases were repeated whole on finer meshes, which moved their gaps by under 1%.", "In the first 63 repeats in Quantum ESPRESSO, with other potentials, PBEsol's 1/ε differed by a median 3%. Soft crystals differed more: KTaO₃'s permittivity was about 330 here and 2,500 there, and BaO's 109 and 75.", "The learned potential slightly favours polar forms. Of the first 135 cells that were searched again from another seed, two ended lower, by 1 and 4 meV per formula unit. "], "doubts": ["Some of these results are doubtful; see the notes after them."], "static_permittivity_normal_to_the_film": {"r²SCAN+rVV10": 63.0, "PBEsol": 67.8, "LDA": 60.6}, "static_permittivity_along_a_b_c": {"r²SCAN+rVV10": [50.9, 50.9, 63.0], "PBEsol": [49.4, 49.4, 67.8], "LDA": [63.2, 63.2, 60.6]}, "mean_static_permittivity": {"r²SCAN+rVV10": 54.9, "PBEsol": 55.5, "LDA": 62.3}, "principal_static_permittivities": {"r²SCAN+rVV10": [40.5, 61.2, 63.0], "PBEsol": [41.7, 57.1, 67.8], "LDA": [53.8, 60.6, 72.6]}, "optical_permittivity_along_a_b_c": {"PBEsol on the r²SCAN+rVV10 structure": [5.64, 5.64, 6.02], "PBEsol": [5.62, 5.62, 6.0], "LDA": [5.83, 5.83, 6.13]}, "normal to the film": {"static_permittivity's_numerical_range": {"r²SCAN+rVV10": [61.5, 64.5], "PBEsol": [66.0, 69.8], "LDA": [59.2, 62.1]}, "permittivity_between_fields_of_±1_MV_per_cm": {"r²SCAN+rVV10": 62.2, "PBEsol": 66.6, "LDA": 59.9}, "polarisation_gained_in_each_field_uC_per_cm2": {"r²SCAN+rVV10": [5.42, 5.42], "PBEsol": [5.81, 5.81], "LDA": [5.21, 5.21]}, "energy_stored_in_each_field_J_per_cm3": {"r²SCAN+rVV10": [2.67, 2.67], "PBEsol": [2.87, 2.87], "LDA": [2.58, 2.58]}}, "soft_mode_along_a_b_c_per_cm": {"r²SCAN+rVV10": [134, 134, 154], "PBEsol": [165, 165, 148], "LDA": [124, 124, 159]}, "its_share_of_the_ions'_permittivity": {"r²SCAN+rVV10": [0.14, 0.14, 0.13], "PBEsol": [0.12, 0.12, 0.25], "LDA": [0.12, 0.12, 0.24]}, "the_cell's_lowest_and_highest_optical_vibration_per_cm": {"PBEsol": [117, 788]}, "gap_eV": {"r²SCAN+rVV10": 3.15, "PBEsol": 2.78, "LDA": 2.7, "HSE06": 4.32, "dielectric-dependent hybrid": 4.35}, "dielectric-dependent_hybrid's_share_of_exact_exchange": 0.173, "space_group": {"r²SCAN+rVV10": "Pmn2_1, with a polar distortion", "PBEsol": "Pmn2_1, with a polar distortion", "LDA": "Pmn2_1, with a polar distortion"}, "a_b_c_A": {"r²SCAN+rVV10": [3.91, 3.91, 3.747], "PBEsol": [3.9, 3.9, 3.743], "LDA": [3.864, 3.864, 3.703]}, "angles_deg": {"r²SCAN+rVV10": [90.0, 90.0, 90.0], "PBEsol": [90.0, 90.0, 90.0], "LDA": [90.0, 90.0, 90.0]}, "volume_per_formula_unit_A3": {"r²SCAN+rVV10": 57.28, "PBEsol": 56.94, "LDA": 55.3}, "mean_polar_shift_of_Ti_along_a_b_c_A": {"r²SCAN+rVV10": [-0.114, -0.114, 0.0], "PBEsol": [-0.116, -0.116, 0.0], "LDA": [-0.095, -0.095, 0.0]}, "polarisation_of_the_ions'_shifts_by_formal_charges_uC_per_cm2": {"r²SCAN+rVV10": 22.9, "PBEsol": 23.6, "LDA": 19.6}, "mean_angle_at_the_anions_that_join_octahedra_deg": {"r²SCAN+rVV10": 154.0, "PBEsol": 153.5, "LDA": 153.1}, "as_a_film": {"normal_along_a_b_c": [0.0, 0.0, 1.0], "electrode's_a_A": {"r²SCAN+rVV10": [3.91], "PBEsol": [3.9], "LDA": [3.864]}, "strain_of_a_that_sets_the_plane_percent": {"r²SCAN+rVV10": [2.65], "PBEsol": [2.53], "LDA": [2.58]}, "mean_stress_in_the_plane_GPa": {"r²SCAN+rVV10": 6.5, "PBEsol": 5.7, "LDA": 7.3}, "energy_over_the_stress-free_cell_meV_per_formula_unit": {"r²SCAN+rVV10": 68.7, "PBEsol": 56.7, "LDA": 75.3}}, "what_explains_them_in_r²SCAN+rVV10": {"by_element": {"Ca": {"mean_bond_A": 2.49, "shortest_bond_A": 2.303, "coordination": 7.6, "largest_shift_A": 0.28, "mean_PBEsol_born_charge_along_a_b_c_e": [2.5, 2.5, 2.4]}, "Ti": {"mean_bond_A": 1.942, "shortest_bond_A": 1.874, "coordination": 5.4, "largest_shift_A": 0.17, "mean_PBEsol_born_charge_along_a_b_c_e": [5.9, 5.9, 6.79]}, "O": {"largest_shift_A": 0.45, "mean_PBEsol_born_charge_along_a_b_c_e": [-2.8, -2.8, -3.06]}}, "framework's_bonds": {"ideal": 24, "lost": 0, "new": 0}, "valence_edge": {"over_the_mean_potential_at_the_oxygen_cores_eV": 121.81, "elements'_shares": {"O": 0.96}}, "conduction_edge": {"over_the_mean_potential_at_the_oxygen_cores_eV": 124.96, "elements'_shares": {"Ti": 0.9, "O": 0.08}}}, "changes": {"from": "perovskite CaTiO₃, as a (001) film at 0% biaxial strain", "1000 over the static permittivity normal to the film": {"r²SCAN+rVV10": 13.9, "PBEsol": 14.0, "LDA": 11.5, "methods_agree_on_the_sign": "yes"}, "1000 over the mean static permittivity": {"r²SCAN+rVV10": 15.9, "PBEsol": 17.1, "LDA": 10.8, "methods_agree_on_the_sign": "yes"}, "the permittivity between fields of ±1 MV/cm normal to the film": {"r²SCAN+rVV10": -126.8, "PBEsol": -139.4, "LDA": -85.1, "methods_agree_on_the_sign": "yes"}, "the gap, in eV": {"r²SCAN+rVV10": 0.31, "PBEsol": 0.36, "LDA": 0.28, "HSE06": 0.35, "dielectric-dependent hybrid": 0.48, "methods_agree_on_the_sign": "yes"}}, "r²SCAN+rVV10_structure": {"cell_A": [[3.91, 3.91, 0.0], [3.91, -3.91, 0.0], [0.0, 0.0, -7.495]], "fractional_positions": {"Ca": "0.9875 0.9540 0.5000; 0.9985 0.0374 0.0000; 0.4985 0.4626 0.5000; 0.4875 0.5460 0.0000", "Ti": "0.9800 0.4947 0.7459; 0.9800 0.4947 0.2541; 0.4800 0.0053 0.7541; 0.4800 0.0053 0.2459", "O": "0.0864 0.5230 0.5000; 0.9291 0.4809 0.0000; 0.2984 0.2873 0.7907; 0.4291 0.0191 0.5000; 0.2984 0.2873 0.2093; 0.5864 0.9770 0.0000; 0.2209 0.7924 0.7919; 0.2209 0.7924 0.2081; 0.7984 0.2127 0.7093; 0.7209 0.7076 0.7081; 0.7984 0.2127 0.2907; 0.7209 0.7076 0.2919"}}, "notes_on_the_results": {"doubts": ["In r²SCAN+rVV10, PBEsol and the LDA the cell is polar, so its permittivity may be a frozen ferroelectric's, and far from that at room temperature."]}, "run_times": ["a search with the learned potential PET-MAD, 3 runs (20 atoms): 55 to 105 s each on 16 vCPUs (AMD EPYC, Intel Xeon).", "PBEsol relaxation in VASP, 7 runs (20 atoms): 103 to 1,332 s each on 16 vCPUs (AMD EPYC, Intel Xeon).", "PBEsol forces on displaced atoms in VASP, 4 runs (20 atoms): 582 to 1,758 s each on 16 vCPUs (AMD EPYC).", "r²SCAN+rVV10 relaxation in VASP, 3 runs (20 atoms): 530 to 2,132 s each on 16 vCPUs (AMD EPYC, Intel Xeon).", "PBEsol permittivity and Born charges by perturbation theory in VASP, 3 runs (20 atoms): 651 to 872 s each on 16 vCPUs (AMD EPYC).", "r²SCAN+rVV10 forces on displaced atoms in VASP, 6 runs (20 atoms): 498 to 1,066 s each on 16 vCPUs (AMD EPYC, Intel Xeon).", "r²SCAN+rVV10 relaxation under constant forces in VASP (20 atoms): 691 s on 16 vCPUs (AMD EPYC).", "r²SCAN+rVV10 levels on a fine mesh in VASP (20 atoms): 376 s on 16 vCPUs (AMD EPYC).", "PBEsol relaxation under constant forces in VASP (20 atoms): 178 s on 16 vCPUs (AMD EPYC).", "PBEsol levels on a fine mesh in VASP, 3 runs (20 atoms): 107 to 167 s each on 16 vCPUs (AMD EPYC, Intel Xeon).", "LDA relaxation in VASP, 3 runs (20 atoms): 141 to 1,963 s each on 16 vCPUs (AMD EPYC).", "LDA forces on displaced atoms in VASP, 4 runs (20 atoms): 151 to 623 s each on 16 vCPUs (AMD EPYC, Intel Xeon).", "LDA permittivity and Born charges by perturbation theory in VASP (20 atoms): 757 s on 16 vCPUs (AMD EPYC).", "LDA relaxation under constant forces in VASP (20 atoms): 155 s on 16 vCPUs (AMD EPYC).", "LDA levels on a fine mesh in VASP (20 atoms): 200 s on 16 vCPUs (AMD EPYC).", "HSE06 single point in VASP, 2 runs (20 atoms): 368 to 455 s each on 32 vCPUs (AMD EPYC).", "dielectric-dependent hybrid single point in VASP (20 atoms): 310 s on 32 vCPUs (AMD EPYC)."]}